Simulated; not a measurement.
{"formula": "Sr2Pt2In", "space_group": "Immm", "property": "optical response and colour of a metal", "method": {"name": "r²SCAN", "program": "dft", "known_error": "In our tests on 21 metals, its reflectance near 633 nm missed the measured one by 4 percentage points in the median, but by 19 to 28 in copper, TiN and AuAl₂, and in an earlier test by 38 in VN."}, "notes": ["The spectrum is that of independent particles, without local fields or spin–orbit coupling. The free electrons' damping isn't calculated, but taken as 0.1 eV. The transitions between bands are smeared by 0.1 eV, and their lifetimes, which would smooth peaks and dips, are left out.", "A reflectance is a flat surface's at normal incidence, and the colour is that of its mirror reflection in daylight. They and ε are means over polarisations. The film is free-standing and has that mean ε, and the sunlight is AM1.5G. The sphere is far smaller than the wavelength, and a value for a range is a mean over photon energy. The dip is the lowest clear local minimum from 390 to 750 nm, and its place is only rough.", "The lowest plasmon is taken as the first energy at which ε₁ rises through zero with an ε₂ under 2, or under 5 if that zero is sharp. The strongest peak of energy loss can lie far higher. Over 8 eV ε₁ often grazes zero, so the plasmon can be many eV wide, and another zero could have counted. Its energy hasn't been tested against measurement."], "caution": "The crystal's structure or ground state is in some doubt; see the notes after the results.", "structure": {"cell": {"a": 4.508, "b": 5.949, "c": 9.403}, "sites": [["Sr", "4i", 0, 0, 0.302], ["Pt", "4g", 0, 0.2656, 0], ["In", "2b", 0, 0.5, 0.5]], "relaxed_in": "r²SCAN", "starting_structure": "a guess, made by putting other elements into a known structure and scaling its cell"}, "values": {"unscreened_plasma_energy_of_free_electrons_eV": 4.04, "least_unscreened_plasma_energy_over_polarisations_eV": 2.67, "polarisation_of_plasmon_and_onset": "along a", "lowest_plasmon_eV": 10.97, "interband_onset_eV": null, "reflectance_percent": {"450 nm": 38, "550 nm": 50, "633 nm": 51, "650 nm": 51}, "permittivity_at_633_nm": {"ε1": -2.2, "ε2": 11}, "dip_in_reflectance": {"wavelength_nm": 460, "reflectance_percent": 37}, "interband_ε2": {"0.5 eV": 56, "0.75 eV": 39, "1 eV": 21, "1.25 eV": 15, "1.5 eV": 13, "2 eV": 11, "3 eV": 8.8, "5 eV": 5.1}, "plasmonic_quality_−ε1/ε2_at_633_nm": 0.2, "colour_CIELAB": {"L*": 76, "a*": -1, "b*": 12, "C*": 12}, "sunlight_absorbed_by_an_opaque_piece_percent": 44, "daylight_through_a_10_nm_film_percent": 41, "width_of_hyperbolic_range_eV": 0.0, "absorption_of_a_small_sphere_in_water_um2_per_um3": {"400 to 700 nm": 24, "700 to 1350 nm": 8.4}, "mean_interband_ε2_from_800_to_2500_nm": 26}, "ground_state": {"method": "r²SCAN", "program": "dft", "energy_above_hull_meV_per_atom": 42, "magnetic_order": "none"}, "notes_on_the_results": {"notes": ["The free electrons' plasma energy is 4.04 eV (5.5 along a, 3.5 along b and 2.7 along c). The plasmon is given for light polarised along a, where the crystal conducts best. That polarisation's ε₁ first rises through zero at 3.55 eV, but with an ε₂ of 5.2 that is too damped to count as a plasmon. The lowest zero that is sharp, or has little loss, is the plasmon at 10.97 eV.", "Up to 8 eV, the mean ε₂ of the transitions between bands has a local peak of 6.6 at 4.4 eV. For light polarised along a, the ε₂ of the transitions between bands is already over 1 at 0.3 eV, the lowest energy that is looked at, so no onset is given. A clear window, in which it stays under 1 just above the plasmon, is looked for only where the plasmon lies under 5 eV.", "At 633 nm, by axis, ε is −10 + 7.3i along a, 0.77 + 19i along b and 2.8 + 6.6i along c. Depending on the polarisation, it reflects 72% along a, 52% along b and 29% along c, a contrast of 43 points.", "Between 0.5 and 5 eV, a small sphere of it in water absorbs with its most prominent peak at 2.48 eV, where its cross-section for each volume is 34 μm² per μm³ and ε is −3.4 + 4.4i for the polarisation that absorbs most. By 5 eV that cross-section has risen further, to 84. The sphere's plasmon needs ε₁ near −3.5 and a small ε₂.", "From 1.32 eV to 4.84 eV, ε₁ is negative for one polarisation and positive for another, and that is the widest of several such stretches. But to count as hyperbolic it has to be larger in size than ε₂ in both, and no such range is 0.05 eV wide. Within that stretch it comes nearest at 3.63 eV, where ε is 0.50 + 5.6i along a, −5.3 + 5.6i along b and 4.6 + 4.9i along c.", "The remaining notes are on the crystal's structure and ground state.", "The crystal lies 42 meV per atom above another structure of this formula, a measured one (COD 7222640) in space group C2/c."]}, "run_times": {"this_property": ["r²SCAN single point with independent-particle optics (5 atoms, 480 k-points, 240-point k-mesh for the optics, 92 bands, k·p interpolation between the k-points): 42 s on 4 vCPUs (AMD EPYC)."]}}